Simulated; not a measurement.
{"formula": "NaGdGeO4", "space_group": "Pnma", "property": "phonon spectrum", "method": {"name": "harmonic phonons by finite displacements in r²SCAN", "program": "The DFT code for the forces and phonopy 4.13 for the interpolation, with our own scripts for the force constants and sums", "known_error": "In our tests of r²SCAN on magnetic insulators, mostly with a U, the highest optical frequency at Γ, without any longitudinal shift, was typically 1% from the measured one and at worst 35% (17 crystals), and the entropy, which lacks the spins' part, up to 22% too low (4)."}, "notes": ["The force constants are from frozen waves at 8 distinct wavevectors, on a superlattice that is at least 10 Å across.", "The LO–TO splitting is from Born charges and ε∞ found by perturbation theory with PBEsol, on the crystal as relaxed in PBEsol, so the longitudinal modes and the highest frequency are less sure than the rest.", "The optical frequencies at Γ are without the shift of the longitudinal modes.", "The sums over the modes are given whether or not the crystal survives to each temperature, and leave out anharmonicity, thermal expansion and the spins' part.", "An instability between the calculated wavevectors could be missed, as could a weak one to a uniform strain.", "The Debye temperature is that of a Debye spectrum with the same mean frequency, and can lie far from the usual one, which rests on the sound waves.", "The dispersion's lines are in the reciprocal axes of the conventional cell, and run from Γ up to the wave that doubles the primitive cell. A point with * is interpolated, which is least sure for the lowest branches, and can make a real mode imaginary. At ζ = 0 the longitudinal modes have their shift for that direction.", "Wavevectors q are in the reciprocal axes of the conventional cell.", "The remaining notes are on the crystal's structure and ground state.", "The gap in r²SCAN is typically 20 to 30% too narrow, by our tests.", "r²SCAN can choose the wrong magnetic order, or give one to a crystal that really has none."], "caution": "The crystal's structure or ground state is in some doubt; see the notes after the results.", "values": {"has_imaginary_modes": false, "highest_frequency_cm-1": 844, "optical_frequencies_at_gamma_cm-1": [60, 67, 84, 104, 106, 106, 112, 113, 120, 130, 130, 131, 132, 148, 150, 151, 157, 166, 167, 169, 170, 174, 178, 187, 190, 192, 198, 198, 203, 220, 221, 224, 233, 242, 243, 248, 263, 270, 271, 274, 275, 282, 282, 294, 298, 316, 319, 347, 352, 356, 362, 364, 365, 385, 387, 402, 410, 411, 414, 414, 438, 445, 447, 498, 528, 639, 640, 641, 642, 697, 700, 725, 725, 753, 760, 767, 772, 777, 778, 791, 832], "highest_longitudinal_frequency_at_gamma_cm-1": 844, "frequencies_at_zone_boundary_cm-1": {"q = (1/2, 0, 0)": [39, 39, 41, 41, 78, 78, 94, 94, 104, 104, 123, 123, 125, 125, 137, 137, 141, 141, 161, 161, 166, 166, 167, 167, 174, 174, 191, 191, 197, 197, 200, 200, 225, 225, 233, 233, 244, 244, 256, 256, 271, 271, 273, 273, 293, 293, 299, 299, 318, 318, 352, 352, 357, 357, 377, 377, 394, 394, 410, 410, 415, 415, 429, 429, 446, 446, 527, 527, 640, 640, 642, 642, 699, 699, 731, 731, 764, 764, 774, 774, 783, 783, 832, 832], "q = (0, 1/2, 0)": [68, 68, 69, 69, 82, 82, 98, 98, 106, 106, 117, 117, 133, 133, 146, 146, 146, 146, 156, 156, 160, 160, 164, 164, 195, 195, 196, 196, 206, 206, 213, 213, 217, 217, 226, 226, 247, 247, 250, 250, 266, 266, 267, 267, 273, 273, 288, 288, 341, 341, 341, 341, 363, 363, 368, 368, 399, 399, 407, 407, 418, 418, 431, 431, 475, 475, 487, 487, 664, 664, 673, 673, 705, 705, 731, 731, 757, 757, 769, 769, 778, 778, 804, 804], "q = (1/2, 1/2, 0)": [72, 72, 72, 72, 81, 81, 81, 81, 120, 120, 120, 120, 136, 136, 136, 136, 151, 151, 151, 151, 161, 161, 161, 161, 194, 194, 194, 194, 211, 211, 211, 211, 223, 223, 223, 223, 248, 248, 248, 248, 267, 267, 267, 267, 280, 280, 280, 280, 341, 341, 341, 341, 365, 365, 365, 365, 411, 411, 411, 411, 416, 416, 416, 416, 483, 483, 483, 483, 668, 668, 668, 668, 712, 712, 712, 712, 769, 769, 769, 769, 792, 792, 792, 792], "q = (0, 0, 1/2)": [76, 76, 77, 77, 81, 81, 96, 96, 97, 97, 98, 98, 124, 124, 136, 136, 146, 146, 150, 150, 160, 160, 173, 173, 176, 176, 194, 194, 202, 202, 203, 203, 208, 208, 223, 223, 235, 235, 263, 263, 271, 271, 274, 274, 279, 279, 285, 285, 323, 323, 346, 346, 355, 355, 378, 378, 383, 383, 394, 394, 406, 406, 445, 445, 483, 483, 519, 519, 640, 640, 641, 641, 700, 700, 721, 721, 756, 756, 769, 769, 805, 805, 814, 814], "q = (1/2, 0, 1/2)": [77, 77, 77, 77, 80, 80, 81, 81, 96, 96, 114, 114, 125, 125, 141, 141, 141, 141, 150, 150, 159, 159, 170, 170, 176, 176, 195, 195, 197, 197, 207, 207, 208, 208, 224, 224, 235, 235, 262, 262, 271, 271, 272, 272, 278, 278, 285, 285, 323, 323, 345, 345, 359, 359, 379, 379, 383, 383, 394, 394, 406, 406, 443, 443, 484, 484, 519, 519, 640, 640, 641, 641, 705, 705, 714, 714, 761, 761, 765, 765, 804, 804, 816, 816], "q = (1/2, 1/2, 1/2)": [78, 78, 78, 78, 93, 93, 93, 93, 120, 120, 120, 120, 133, 133, 133, 133, 152, 152, 152, 152, 163, 163, 163, 163, 179, 179, 179, 179, 203, 203, 203, 203, 221, 221, 221, 221, 242, 242, 242, 242, 271, 271, 271, 271, 277, 277, 277, 277, 335, 335, 335, 335, 365, 365, 365, 365, 396, 396, 396, 396, 429, 429, 429, 429, 492, 492, 492, 492, 663, 663, 663, 663, 702, 702, 702, 702, 763, 763, 763, 763, 806, 806, 806, 806], "q = (0, 1/2, 1/2)": [81, 81, 83, 83, 90, 90, 103, 103, 112, 112, 123, 123, 126, 126, 130, 130, 149, 149, 154, 154, 159, 159, 168, 168, 176, 176, 186, 186, 196, 196, 211, 211, 212, 212, 225, 225, 240, 240, 246, 246, 270, 270, 273, 273, 275, 275, 280, 280, 334, 334, 337, 337, 365, 365, 368, 368, 392, 392, 393, 393, 421, 421, 444, 444, 480, 480, 500, 500, 662, 662, 665, 665, 692, 692, 714, 714, 757, 757, 768, 768, 803, 803, 809, 809]}, "dispersion_cm-1": {"(ζ, 0, 0)": {"ζ = 0": [0, 0, 0, 60, 67, 84, 104, 106, 107, 112, 113, 120, 130, 130, 131, 133, 148, 150, 151, 157, 166, 169, 170, 174, 175, 178, 187, 190, 192, 198, 198, 203, 220, 221, 230, 240, 242, 243, 248, 270, 270, 271, 274, 275, 283, 283, 298, 314, 316, 319, 347, 352, 362, 364, 365, 385, 387, 402, 407, 410, 411, 415, 420, 438, 445, 447, 524, 528, 639, 640, 641, 642, 697, 700, 725, 744, 753, 767, 772, 775, 777, 791, 829, 832], "ζ = 1/4*": [21, 21, 38, 54, 61, 87, 101, 104, 105, 108, 116, 118, 127, 129, 132, 135, 143, 148, 156, 160, 166, 166, 168, 172, 174, 176, 188, 192, 197, 197, 198, 202, 220, 226, 229, 238, 243, 244, 250, 265, 271, 271, 273, 275, 287, 288, 297, 309, 317, 319, 348, 353, 357, 362, 370, 384, 388, 400, 405, 412, 413, 417, 421, 436, 446, 447, 525, 528, 639, 640, 641, 642, 698, 700, 727, 738, 759, 766, 773, 775, 779, 789, 831, 833], "ζ = 1/2": [39, 39, 41, 41, 78, 78, 94, 94, 104, 104, 123, 123, 125, 125, 137, 137, 141, 141, 161, 161, 166, 166, 167, 167, 174, 174, 191, 191, 197, 197, 200, 200, 225, 225, 233, 233, 244, 244, 256, 256, 271, 271, 273, 273, 293, 293, 299, 299, 318, 318, 352, 352, 357, 357, 377, 377, 394, 394, 410, 410, 415, 415, 429, 429, 446, 446, 527, 527, 640, 640, 642, 642, 699, 699, 731, 731, 764, 764, 774, 774, 783, 783, 832, 832]}, "(0, ζ, 0)": {"ζ = 0": [0, 0, 0, 60, 67, 84, 104, 106, 107, 112, 117, 120, 130, 130, 131, 132, 150, 151, 157, 162, 166, 167, 169, 170, 175, 178, 188, 190, 192, 198, 198, 203, 220, 221, 224, 233, 242, 248, 251, 263, 270, 271, 274, 275, 283, 286, 294, 298, 319, 330, 347, 352, 356, 362, 364, 385, 387, 402, 410, 411, 415, 415, 438, 445, 447, 447, 498, 528, 639, 640, 642, 697, 700, 725, 725, 731, 753, 760, 767, 772, 777, 778, 791, 832], "ζ = 1/4*": [34, 36, 63, 72, 82, 85, 94, 95, 98, 113, 118, 123, 128, 135, 138, 144, 145, 149, 152, 160, 164, 166, 166, 171, 179, 180, 194, 194, 197, 202, 209, 210, 216, 218, 224, 227, 248, 250, 252, 256, 264, 268, 271, 271, 277, 287, 289, 291, 323, 332, 351, 356, 358, 364, 367, 368, 392, 403, 409, 409, 411, 422, 431, 439, 459, 461, 491, 513, 651, 651, 656, 691, 698, 720, 727, 731, 754, 759, 768, 771, 777, 778, 794, 821], "ζ = 1/2": [68, 68, 69, 69, 82, 82, 98, 98, 106, 106, 117, 117, 133, 133, 146, 146, 146, 146, 156, 156, 160, 160, 164, 164, 195, 195, 196, 196, 206, 206, 213, 213, 217, 217, 226, 226, 247, 247, 250, 250, 266, 266, 267, 267, 273, 273, 288, 288, 341, 341, 341, 341, 363, 363, 368, 368, 399, 399, 407, 407, 418, 418, 431, 431, 475, 475, 487, 487, 664, 664, 673, 673, 705, 705, 731, 731, 757, 757, 769, 769, 778, 778, 804, 804]}, "(0, 0, ζ)": {"ζ = 0": [0, 0, 0, 60, 67, 84, 104, 106, 107, 112, 113, 120, 130, 130, 131, 132, 148, 151, 155, 157, 166, 167, 169, 170, 175, 178, 187, 190, 192, 198, 198, 203, 221, 224, 233, 233, 242, 243, 248, 263, 270, 274, 275, 277, 282, 294, 298, 298, 316, 319, 347, 352, 356, 362, 364, 365, 387, 396, 402, 410, 411, 415, 415, 438, 447, 498, 517, 528, 639, 640, 641, 642, 697, 700, 725, 733, 753, 760, 772, 777, 778, 791, 804, 844], "ζ = 1/4*": [42, 44, 68, 70, 80, 80, 99, 100, 102, 106, 107, 116, 117, 122, 131, 144, 151, 154, 155, 157, 162, 162, 164, 164, 173, 176, 189, 192, 196, 201, 201, 202, 210, 221, 230, 231, 237, 242, 256, 262, 266, 274, 275, 277, 279, 286, 291, 295, 318, 321, 345, 354, 355, 355, 371, 372, 387, 387, 398, 399, 403, 412, 431, 446, 460, 495, 517, 525, 640, 640, 641, 642, 698, 701, 720, 730, 754, 758, 769, 774, 792, 799, 805, 831], "ζ = 1/2": [76, 76, 77, 77, 81, 81, 96, 96, 97, 97, 98, 98, 124, 124, 136, 136, 146, 146, 150, 150, 160, 160, 173, 173, 176, 176, 194, 194, 202, 202, 203, 203, 208, 208, 223, 223, 235, 235, 263, 263, 271, 271, 274, 274, 279, 279, 285, 285, 323, 323, 346, 346, 355, 355, 378, 378, 383, 383, 394, 394, 406, 406, 445, 445, 483, 483, 519, 519, 640, 640, 641, 641, 700, 700, 721, 721, 756, 756, 769, 769, 805, 805, 814, 814]}}, "density_of_states": {"bin_width_cm-1": 50, "percent_of_modes": [1, 9, 12, 14, 11, 11, 4, 9, 7, 3, 2, 0, 2, 4, 3, 7, 3]}, "mean_frequency_cm-1": 337, "mean_frequency_by_element_cm-1": {"Na": 197, "Gd": 136, "Ge": 297, "O": 432}, "debye_temperature_of_the_mean_frequency_K": 646, "widest_gap_cm-1": 111, "branch_groups": [{"branches": 68, "range_cm-1": [0, 528], "kinetic_energy_percent": {"O": 50, "Gd": 18, "Na": 18, "Ge": 15}}, {"branches": 8, "range_cm-1": [639, 744], "kinetic_energy_percent": {"O": 85, "Ge": 14}}, {"branches": 8, "range_cm-1": [753, 844], "kinetic_energy_percent": {"O": 89, "Ge": 11}}], "zero_point_energy_meV_per_atom": 62.6, "vibrational_free_energy_meV_per_atom": {"50 K": 62, "100 K": 61, "200 K": 50, "298 K": 31, "600 K": -63, "1000 K": -243}, "vibrational_entropy_J_per_K_mol_atoms": {"50 K": 1.6, "100 K": 5.9, "200 K": 14.7, "298 K": 21.8, "600 K": 36.9, "1000 K": 49.1}, "isochoric_heat_capacity_J_per_K_mol_atoms": {"50 K": 3.5, "100 K": 9.3, "200 K": 16.1, "298 K": 19.5, "600 K": 23.2, "1000 K": 24.3}, "isochoric_specific_heat_at_298_K_J_per_g_K": 0.431, "mean_on_site_force_constant_N_per_m": {"Na": 57, "Gd": 227, "Ge": 586, "O": 221}, "rms_displacement_along_one_axis_at_298_K_Å": {"Na": 0.111, "Gd": 0.072, "Ge": 0.072, "O": 0.092}, "rms_displacement_along_one_axis_at_0_K_Å": {"Na": 0.064, "Gd": 0.032, "Ge": 0.036, "O": 0.059}, "rms_displacement_by_axis_at_298_K_Å": {"Na": {"a": 0.119, "b": 0.109, "c": 0.103}, "Gd": {"a": 0.07, "b": 0.072, "c": 0.075}, "Ge": {"a": 0.07, "b": 0.077, "c": 0.07}, "O": {"a": 0.092, "b": 0.096, "c": 0.089}}}, "structure": {"cell": {"a": 11.53, "b": 6.533, "c": 5.291}, "sites": [["Na", "4a", 0, 0, 0], ["Gd", "4c", 0.2218, 0.25, 0.4998], ["Ge", "4c", 0.4047, 0.25, 0.0596], ["O", "4c", 0.0452, 0.25, 0.3179], ["O", "4c", 0.3922, 0.25, 0.7337], ["O", "8d", 0.1707, 0.5442, 0.7099]], "relaxed_in": "r²SCAN", "starting_structure": "a calculated one from the Materials Project"}, "ground_state": {"method": "r²SCAN", "program": "dft", "energy_above_hull_meV_per_atom": 0, "magnetic_order": "antiferromagnetic", "kind_of_order_is_decided_in_this_method": false}, "notes_on_the_results": {"notes": ["The zone's boundary is listed only where a wave doubles the cell. The softest mode there has 57% of its kinetic energy on Gd, 21% on Ge and 17% on O, and moves the atoms mostly along b.", "The forces are those of its calculated antiferromagnetic order at 0 K.", "The remaining notes are on the crystal's structure and ground state.", "The magnetic order is undecided, since the lowest states are too close to rank with confidence.", "The gap depends on the order: in r²SCAN and on the same k-points, another state, with a net moment of 3.5 μB per formula unit, has a gap that is 0.08 eV narrower."]}, "run_times": {"this_property": ["r²SCAN single point (28 atoms, 32 k-points, spin-polarised): 69 s on 4 vCPUs (AMD EPYC).", "r²SCAN single point, 114 runs (spin-polarised): from 19 s (28 atoms, 32 k-points) to 77 s (56 atoms, 16 k-points) on 16 vCPUs (AMD EPYC), summing to 86 min.", "PBEsol single point (28 atoms, 24 k-points, spin-polarised): 29 s on 4 vCPUs (AMD EPYC).", "PBEsol single point (28 atoms, 108 k-points, spin-polarised): 24 s on 16 vCPUs (AMD EPYC).", "PBEsol relaxation (28 atoms, 24 k-points, spin-polarised, 6 steps): 19 s on 16 vCPUs (AMD EPYC).", "PBEsol single point with band energies, 2 runs (28 atoms, 108 k-points, spin-polarised): 32 s (bands at 8 k-points) and 42 s (bands at 54 k-points) on 16 vCPUs (AMD EPYC).", "PBEsol DFPT permittivity and Born charges with their ground state (28 atoms, 24 k-points, further k-points of its own for the field's response, spin-polarised): 54 s on 16 vCPUs (AMD EPYC).", "phonopy, phonon spectrum and thermal properties from given force constants (28 atoms): 4 s on 4 vCPUs (AMD EPYC).", "phonopy, phonon density of states from given force constants (28 atoms): 2 s on 4 vCPUs (AMD EPYC).", "phonopy, phonon dispersion from given force constants (28 atoms): 2 s on 4 vCPUs (AMD EPYC).", "Together these used 24 vCPU-hours."]}}